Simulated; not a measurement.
{"formula": "Y6Ni2In", "space_group": "Immm", "property": "plasma frequency and Fermi velocity", "method": {"name": "r²SCAN", "program": "The DFT code and BoltzTraP2 26.3.1", "known_error": "In our tests on 28 metals, its plasma frequencies missed the measured ones by 13% in the median and were mostly too high, most of all in the magnets Fe and FeSn, at 1.7 and 2.6 times the measured."}, "notes": ["BoltzTraP2 interpolated the bands from 591 irreducible k-points. The sums over the Fermi surface are at 300 K, without spin–orbit coupling. The plasma frequency is Drude's, unscreened. All electrons are taken to have one mean free path λ, which isn't calculated. Correlations that make electrons heavier are left out."], "structure": {"cell": {"a": 9.42, "b": 9.781, "c": 10.057}, "sites": [["Y", "8l", 0, 0.2951, 0.2306], ["Y", "8m", 0.1935, 0, 0.1742], ["Y", "8n", 0.2922, 0.318, 0], ["Ni", "4g", 0, 0.1439, 0], ["Ni", "4i", 0, 0, 0.378], ["In", "2b", 0, 0.5, 0.5], ["In", "2d", 0.5, 0, 0.5]], "relaxed_in": "r²SCAN", "starting_structure": "a calculated one from the Alexandria database"}, "values": {"plasma_frequency_eV": 1.58, "rms_fermi_velocity_1e5_m_per_s": 1.72, "resistivity_times_mean_free_path_1e-16_ohm_m2": 37.7, "lowest_plasma_frequency_eV": 1.42, "highest_plasma_frequency_eV": 1.78, "resistivity_times_mean_free_path_along_best_axis_1e-16_ohm_m2": 30.4, "resistivity_times_mean_free_path_along_worst_axis_1e-16_ohm_m2": 46.8}, "ground_state": {"method": "r²SCAN", "program": "dft", "energy_above_hull_meV_per_atom": 7, "magnetic_order": "none"}, "notes_on_the_results": {"notes": ["The plasma frequency is 1.78 eV along a, 1.50 along c and 1.42 along b, with a root mean square of 1.58. On their own k-mesh, these sums have 0.83 states per eV and atom at the Fermi level.", "The resistivity times λ is 30.4 × 10⁻¹⁶ Ω m² along a, 39.7 along c and 46.8 along b, with a harmonic mean of 37.7."]}, "run_times": {"this_property": ["r²SCAN single point with band energies, 7 runs (18 atoms, 96 k-points): from 17 s (bands at 38 k-points) to 64 s (bands at 591 k-points) on 16 vCPUs (AMD EPYC), summing to 5.2 min.", "BoltzTraP2, band interpolation and Boltzmann transport, 4 runs (18 atoms): from 3 s (10 bands, 38 irreducible k-points) to 5 s (11 bands, 591 irreducible k-points) on 4 vCPUs (AMD EPYC), summing to 15 s.", "Together these used 85 vCPU-minutes."]}}